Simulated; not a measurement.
{"series": "ZnO with 2n Ga on cation sites and n cation vacancies, in a cell of 48 formula units, stress-free", "what_changes": "the number n", "about": "These values are gathered from the members' own records, and the series may have further members that aren't given here. A pair of members is compared in the methods that have both. The methods disagree on it if two put it in opposite orders, each by more than any stated margin, and it's otherwise too close to tell if one is within that margin. Signs are counted likewise. A percentage is null where the mean size is within the margin. Agreement between methods doesn't show that they're right.", "quantities": [{"quantity": "the rock salt phase's energy over the wurtzite phase's, in meV per formula unit", "methods_and_checks": ["DFT, from structures that the learned potential PET-MAD proposed. Each semilocal functional has its own relaxations, and any other method is a single point on those of r²SCAN+rVV10. Rock salt's cations are always quasi-random. The nearest checks against measurements follow, for r²SCAN+rVV10. The dopant's share past which rock salt is lower than wurtzite, against where it first appears in films: 33% off on 4 values (mark 25%). This missed our marks. It's 49% against 35 to 40% in AlScN, 37% against 58% in ZnMgO, and 19% against 30% in AlCrN."], "members": [{"member": "n = 0 (Zn48O48)", "r²SCAN+rVV10": 151.7, "r²SCAN": 205.9, "PBEsol": 224.2, "LDA": 216.7, "HSE06": 263.4, "RPA@r²SCAN": 161.8}, {"member": "n = 1 (Zn45Ga2O48)", "r²SCAN+rVV10": 125.1, "r²SCAN": 178.6, "PBEsol": 194.4, "LDA": 183.9, "HSE06": 235.6}, {"member": "n = 2 (Zn42Ga4O48)", "r²SCAN+rVV10": 101.9, "r²SCAN": 154.5, "PBEsol": 168.0, "LDA": 154.8, "HSE06": 211.0}, {"member": "n = 3 (Zn39Ga6O48)", "r²SCAN+rVV10": 68.3, "r²SCAN": 120.4, "PBEsol": 131.1, "LDA": 113.8, "HSE06": 176.1}], "agreement": {"margin": 2.0, "all methods": {"on_each_member's_sign": {"agree": 4, "disagree": 0}, "on_each_pair's_order": {"agree": 6, "disagree": 0}}, "r²SCAN against r²SCAN+rVV10": {"on_each_member's_sign": {"agree": 4, "disagree": 0}, "on_each_pair's_order": {"agree": 6, "disagree": 0}, "mean_difference": 53.1, "mean_absolute_difference_as_percent_of_the_mean_size": 47.5, "mean_absolute_difference_in_changes_between_members_as_percent_of_their_mean_size": 2.6}, "PBEsol against r²SCAN+rVV10": {"on_each_member's_sign": {"agree": 4, "disagree": 0}, "on_each_pair's_order": {"agree": 6, "disagree": 0}, "mean_difference": 67.7, "mean_absolute_difference_as_percent_of_the_mean_size": 60.6, "mean_absolute_difference_in_changes_between_members_as_percent_of_their_mean_size": 11.8}, "LDA against r²SCAN+rVV10": {"on_each_member's_sign": {"agree": 4, "disagree": 0}, "on_each_pair's_order": {"agree": 6, "disagree": 0}, "mean_difference": 55.6, "mean_absolute_difference_as_percent_of_the_mean_size": 49.7, "mean_absolute_difference_in_changes_between_members_as_percent_of_their_mean_size": 23.6}, "HSE06 against r²SCAN+rVV10": {"on_each_member's_sign": {"agree": 4, "disagree": 0}, "on_each_pair's_order": {"agree": 6, "disagree": 0}, "mean_difference": 110.0, "mean_absolute_difference_as_percent_of_the_mean_size": 98.2, "mean_absolute_difference_in_changes_between_members_as_percent_of_their_mean_size": 4.8}}}, {"quantity": "the wurtzite phase's gap, in eV", "methods_and_checks": ["DFT, from structures that the learned potential PET-MAD proposed. Each semilocal functional has its own relaxations, and any other method is a single point on those of r²SCAN+rVV10. The gap counts a defect's level. The nearest checks against measurements follow. The HSE06 gap, against AlScN, AlBN, AlYN and ZnMgO films: 12% off on 13 values (mark 10%); the changes are 39% off; 7 of 8 go the right way. This missed our marks."], "members": [{"member": "n = 0 (Zn48O48)", "r²SCAN+rVV10": 1.21, "r²SCAN": 1.26, "PBEsol": 0.72, "LDA": 0.81, "HSE06": 2.57, "G₀W₀@r²SCAN": 3.09}, {"member": "n = 1 (Zn45Ga2O48)", "r²SCAN+rVV10": 1.11, "r²SCAN": 1.15, "PBEsol": 0.62, "LDA": 0.71, "HSE06": 2.4}, {"member": "n = 2 (Zn42Ga4O48)", "r²SCAN+rVV10": 1.05, "r²SCAN": 1.07, "PBEsol": 0.56, "LDA": 0.64, "HSE06": 2.32}, {"member": "n = 3 (Zn39Ga6O48)", "r²SCAN+rVV10": 1.23, "r²SCAN": 1.25, "PBEsol": 0.73, "LDA": 0.82, "HSE06": 2.51}], "agreement": {"margin": 0.03, "all methods": {"on_each_member's_sign": {"agree": 4, "disagree": 0}, "on_each_pair's_order": {"agree": 5, "disagree": 0, "too_close_to_tell": 1}}, "r²SCAN against r²SCAN+rVV10": {"on_each_member's_sign": {"agree": 4, "disagree": 0}, "on_each_pair's_order": {"agree": 5, "disagree": 0, "too_close_to_tell": 1}, "mean_difference": 0.0325, "mean_absolute_difference_as_percent_of_the_mean_size": 2.8, "mean_absolute_difference_in_changes_between_members_as_percent_of_their_mean_size": 17.2}, "PBEsol against r²SCAN+rVV10": {"on_each_member's_sign": {"agree": 4, "disagree": 0}, "on_each_pair's_order": {"agree": 5, "disagree": 0, "too_close_to_tell": 1}, "mean_difference": -0.493, "mean_absolute_difference_as_percent_of_the_mean_size": 42.8, "mean_absolute_difference_in_changes_between_members_as_percent_of_their_mean_size": 4.7}, "LDA against r²SCAN+rVV10": {"on_each_member's_sign": {"agree": 4, "disagree": 0}, "on_each_pair's_order": {"agree": 5, "disagree": 0, "too_close_to_tell": 1}, "mean_difference": -0.405, "mean_absolute_difference_as_percent_of_the_mean_size": 35.2, "mean_absolute_difference_in_changes_between_members_as_percent_of_their_mean_size": 6.3}, "HSE06 against r²SCAN+rVV10": {"on_each_member's_sign": {"agree": 4, "disagree": 0}, "on_each_pair's_order": {"agree": 5, "disagree": 0, "too_close_to_tell": 1}, "mean_difference": 1.3, "mean_absolute_difference_as_percent_of_the_mean_size": 113.0, "mean_absolute_difference_in_changes_between_members_as_percent_of_their_mean_size": 43.8}}}, {"quantity": "the barrier to uniform reversal by the layered hexagonal structure, in meV per formula unit", "methods_and_checks": ["DFT, from structures that the learned potential PET-MAD proposed. Each semilocal functional has its own relaxations, and any other method is a single point on those of r²SCAN+rVV10. A barrier is its top over the starting state, so it leaves out the larger climb from any lower structure on the way. Barriers have no measured values. The nearest checks against measurements follow, for r²SCAN+rVV10. The steepest slope of a uniform reversal's energy against its polarisation, in stress-free cells, against alloy films' coercive fields: 4.0 times as large on 9 values (mark 50%). This missed our marks. In clamped AlScN it's 6 times. Films switch by nuclei and moving walls. That slope's relative changes, against those of coercive fields: the changes are 39% off; 12 of 14 go the right way. This met our marks."], "members": [{"member": "n = 0 (Zn48O48)", "r²SCAN+rVV10": 107.6, "r²SCAN": 118.8, "PBEsol": 121.7, "LDA": 124.4, "HSE06": 131.2, "RPA@r²SCAN": 106.7}, {"member": "n = 1 (Zn45Ga2O48)", "r²SCAN+rVV10": 92.6, "r²SCAN": 103.8, "PBEsol": 105.9, "LDA": 106.8, "HSE06": 115.9}, {"member": "n = 2 (Zn42Ga4O48)", "r²SCAN+rVV10": 81.3, "r²SCAN": 92.7, "PBEsol": 94.0, "LDA": 93.5, "HSE06": 105.1}, {"member": "n = 3 (Zn39Ga6O48)", "r²SCAN+rVV10": 62.6, "r²SCAN": 74.4, "PBEsol": 76.1, "LDA": 73.6, "HSE06": 86.6}], "agreement": {"margin": 2.0, "all methods": {"on_each_member's_sign": {"agree": 4, "disagree": 0}, "on_each_pair's_order": {"agree": 6, "disagree": 0}}, "r²SCAN against r²SCAN+rVV10": {"on_each_member's_sign": {"agree": 4, "disagree": 0}, "on_each_pair's_order": {"agree": 6, "disagree": 0}, "mean_difference": 11.4, "mean_absolute_difference_as_percent_of_the_mean_size": 13.3, "mean_absolute_difference_in_changes_between_members_as_percent_of_their_mean_size": 1.4}, "PBEsol against r²SCAN+rVV10": {"on_each_member's_sign": {"agree": 4, "disagree": 0}, "on_each_pair's_order": {"agree": 6, "disagree": 0}, "mean_difference": 13.4, "mean_absolute_difference_as_percent_of_the_mean_size": 15.6, "mean_absolute_difference_in_changes_between_members_as_percent_of_their_mean_size": 3.0}, "LDA against r²SCAN+rVV10": {"on_each_member's_sign": {"agree": 4, "disagree": 0}, "on_each_pair's_order": {"agree": 6, "disagree": 0}, "mean_difference": 13.6, "mean_absolute_difference_as_percent_of_the_mean_size": 15.8, "mean_absolute_difference_in_changes_between_members_as_percent_of_their_mean_size": 13.3}, "HSE06 against r²SCAN+rVV10": {"on_each_member's_sign": {"agree": 4, "disagree": 0}, "on_each_pair's_order": {"agree": 6, "disagree": 0}, "mean_difference": 23.7, "mean_absolute_difference_as_percent_of_the_mean_size": 27.5, "mean_absolute_difference_in_changes_between_members_as_percent_of_their_mean_size": 1.6}}}, {"quantity": "the barrier on the lowest free path found, in meV per formula unit", "methods_and_checks": ["DFT, from structures that the learned potential PET-MAD proposed. Each semilocal functional has its own relaxations, and any other method is a single point on those of r²SCAN+rVV10. A barrier is its top over the starting state, so it leaves out the larger climb from any lower structure on the way. On a free path the rows of atoms needn't reverse in step, so its barrier depends on the cell's size. The main method is r²SCAN+rVV10. The other methods have only the saddle that is highest in the main one. Barriers have no measured values. The nearest checks against measurements follow, for r²SCAN+rVV10. The steepest slope of a uniform reversal's energy against its polarisation, in stress-free cells, against alloy films' coercive fields: 4.0 times as large on 9 values (mark 50%). This missed our marks. In clamped AlScN it's 6 times. Films switch by nuclei and moving walls. That slope's relative changes, against those of coercive fields: the changes are 39% off; 12 of 14 go the right way. This met our marks."], "members": [{"member": "n = 0 (Zn48O48)", "r²SCAN+rVV10": 66.9, "r²SCAN": 61.9, "PBEsol": 59.8, "LDA": 67.2, "HSE06": 55.7}, {"member": "n = 1 (Zn45Ga2O48)", "r²SCAN+rVV10": 53.7, "r²SCAN": 48.8, "PBEsol": 47.1, "LDA": 53.8, "HSE06": 42.4}, {"member": "n = 2 (Zn42Ga4O48)", "r²SCAN+rVV10": 49.3, "r²SCAN": 45.6, "PBEsol": 44.3, "LDA": 50.2, "HSE06": 40.7}, {"member": "n = 3 (Zn39Ga6O48)", "r²SCAN+rVV10": 51.8, "r²SCAN": 48.5, "PBEsol": 46.9, "LDA": 52.5, "HSE06": 45.0}], "agreement": {"margin": 2.0, "all methods": {"on_each_member's_sign": {"agree": 4, "disagree": 0}, "on_each_pair's_order": {"agree": 4, "disagree": 0, "too_close_to_tell": 2}}, "r²SCAN against r²SCAN+rVV10": {"on_each_member's_sign": {"agree": 4, "disagree": 0}, "on_each_pair's_order": {"agree": 5, "disagree": 0, "too_close_to_tell": 1}, "mean_difference": -4.23, "mean_absolute_difference_as_percent_of_the_mean_size": 7.6, "mean_absolute_difference_in_changes_between_members_as_percent_of_their_mean_size": 11.5}, "PBEsol against r²SCAN+rVV10": {"on_each_member's_sign": {"agree": 4, "disagree": 0}, "on_each_pair's_order": {"agree": 5, "disagree": 0, "too_close_to_tell": 1}, "mean_difference": -5.9, "mean_absolute_difference_as_percent_of_the_mean_size": 10.6, "mean_absolute_difference_in_changes_between_members_as_percent_of_their_mean_size": 15.0}, "LDA against r²SCAN+rVV10": {"on_each_member's_sign": {"agree": 4, "disagree": 0}, "on_each_pair's_order": {"agree": 5, "disagree": 0, "too_close_to_tell": 1}, "mean_difference": 0.5, "mean_absolute_difference_as_percent_of_the_mean_size": 0.9, "mean_absolute_difference_in_changes_between_members_as_percent_of_their_mean_size": 5.1}, "HSE06 against r²SCAN+rVV10": {"on_each_member's_sign": {"agree": 4, "disagree": 0}, "on_each_pair's_order": {"agree": 4, "disagree": 0, "too_close_to_tell": 2}, "mean_difference": -9.47, "mean_absolute_difference_as_percent_of_the_mean_size": 17.1, "mean_absolute_difference_in_changes_between_members_as_percent_of_their_mean_size": 29.4}}}, {"quantity": "the polarisation that reverses by the layered hexagonal structure, in μC/cm²", "methods_and_checks": ["DFT, from structures that the learned potential PET-MAD proposed. Each semilocal functional has its own relaxations, and any other method is a single point on those of r²SCAN+rVV10. The nearest checks against measurements follow, for r²SCAN+rVV10. The polarisation, against the remanent one of AlScN, AlBN, AlYN, AlGdN, GaScN and ZnMgO films: 7% off on 15 values (mark 10%); the changes are 37% off; 6 of 6 go the right way. This met our marks."], "members": [{"member": "n = 0 (Zn48O48)", "r²SCAN+rVV10": 85.4, "r²SCAN": 84.9, "PBEsol": 85.6, "LDA": 88.3}, {"member": "n = 1 (Zn45Ga2O48)", "r²SCAN+rVV10": 84.9, "r²SCAN": 84.4, "PBEsol": 85.1, "LDA": 87.7}, {"member": "n = 2 (Zn42Ga4O48)", "r²SCAN+rVV10": 84.3, "r²SCAN": 83.8, "PBEsol": 84.5, "LDA": 87.1}, {"member": "n = 3 (Zn39Ga6O48)", "r²SCAN+rVV10": 80.4, "r²SCAN": 80.1, "PBEsol": 80.6, "LDA": 82.9}], "agreement": {"margin": 0.3, "all methods": {"on_each_member's_sign": {"agree": 4, "disagree": 0}, "on_each_pair's_order": {"agree": 6, "disagree": 0}}, "r²SCAN against r²SCAN+rVV10": {"on_each_member's_sign": {"agree": 4, "disagree": 0}, "on_each_pair's_order": {"agree": 6, "disagree": 0}, "mean_difference": -0.45, "mean_absolute_difference_as_percent_of_the_mean_size": 0.5, "mean_absolute_difference_in_changes_between_members_as_percent_of_their_mean_size": 3.8}, "PBEsol against r²SCAN+rVV10": {"on_each_member's_sign": {"agree": 4, "disagree": 0}, "on_each_pair's_order": {"agree": 6, "disagree": 0}, "mean_difference": 0.2, "mean_absolute_difference_as_percent_of_the_mean_size": 0.2, "mean_absolute_difference_in_changes_between_members_as_percent_of_their_mean_size": 0.0}, "LDA against r²SCAN+rVV10": {"on_each_member's_sign": {"agree": 4, "disagree": 0}, "on_each_pair's_order": {"agree": 6, "disagree": 0}, "mean_difference": 2.75, "mean_absolute_difference_as_percent_of_the_mean_size": 3.3, "mean_absolute_difference_in_changes_between_members_as_percent_of_their_mean_size": 7.7}}}]}